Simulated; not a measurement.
{"formula": "Nb6W2Mo", "space_group": "C2/m", "property": "Bader charges", "method": {"name": "r²SCAN, with Bader's analysis of the density", "program": "our DFT code", "known_error": "In our tests on over 100 crystals, our DFT code's and VASP's mean charges of an element differed by 0.01 e in the median, and by about 0.3 e at most, in perchlorates, where our DFT code's match a calculation with all the electrons."}, "notes": ["Sites are numbered by element in the order of the structure's list, and are given only where an element's atoms differ by 0.05 e or more.", "A Bader charge is not an oxidation state: in a salt it's usually smaller, and in an alloy it also counts how the atoms share the space.", "Our own script averages the atoms' charges, and gives any maximum of the density on a bond between two like atoms of a non-metal or metalloid to those atoms.", "Electrons between the atoms, as in an electride, count as an atom's unless the density has a maximum there.", "The values leave out spin–orbit coupling."], "values": {"mean_charges_e": {"Nb": 0.29, "W": -0.73, "Mo": -0.3}, "charges_of_unlike_sites_e": {"Nb1": 0.24, "Nb2": 0.21, "Nb3": 0.43}, "mean_basin_volumes_Å3": {"Nb": 16.2, "W": 19.9, "Mo": 17.3}}, "structure": {"cell": {"a": 10.254, "b": 3.233, "c": 9.774, "beta": 107.79}, "sites": [["Nb", "4i", 0.002, 0, 0.3302], ["Nb", "4i", 0.3301, 0, 0.4405], ["Nb", "4i", 0.3334, 0, 0.1096], ["W", "4i", 0.3368, 0, 0.7829], ["Mo", "2a", 0, 0, 0]], "relaxed_in": "r²SCAN", "starting_structure": "a calculated one from the Alexandria database"}, "ground_state": {"method": "r²SCAN", "program": "our DFT code", "energy_above_hull_meV_per_atom": 27, "magnetic_order": "none"}, "run_times": {"this_property": ["Our DFT code, r²SCAN single point with Bader charges (9 atoms, 576 k-points): 16 s on 16 vCPUs (AMD EPYC)."]}}